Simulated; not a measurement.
{"material": "amorphous Si₁O₀.₄₄N₁.₀₄ on 3C-SiC", "family": "amorphous insulators on silicon, germanium and other cubic channels", "design": {"channel": "3C-SiC", "host": "Si", "guest": null, "share": 0.5, "nitrogen": 0.7}, "what": "one periodic stack of amorphous Si₁O₀.₄₄N₁.₀₄ and 3C-SiC(001), with two interfaces", "formula": "C60N56O24Si114", "method": "A stack is periodic, with two abrupt interfaces on 3C-SiC(001), and has no native oxide, interlayer, hydrogen or fixed charge. Both of the channel's faces end in Si. The insulator has just enough extra anions to take the electrons of the faces' cut bonds. The insulator was melted and quenched between the faces by the learned potential PET-MAD, with every mass set to 25 u, under restraints that keep the channel whole, its back bonds free of anions, the anions apart and the film unpolarised. Then r²SCAN relaxed it for up to about eight steps at one k-point, with the channel's inner planes held, and lined up the two sides by the potentials at their atoms. The insulator's edges are medians over 5 cells of the glass alone, which PET-MAD quenched and r²SCAN relaxed. They are from PBE0 with 1/ε∞ of exact exchange, in one snapshot of PET-MAD's zero-point and 300 K vibrations. The channel's edges are HSE06's at r²SCAN's lattice, with the valence edge raised as spin–orbit coupling raises r²SCAN's. The code is our DFT code, but for the channel's lattice and spin–orbit shift and the glass's ε∞, which are VASP's.", "check_against_measurements": {"summary": "This method failed its check, against internal photoemission from one group on 12 channels and photoemission from seven groups on silicon. Between channels, a change in the insulator's conduction edge over the channel's valence edge was 0.68 eV off (root mean square), where 0.5 was allowed and predicting no change gives 0.70. A change of insulator was 0.69 eV off for electrons, against 0.64, and 0.87 for holes, against 0.92. Without silica, both were about twice as far off as predicting no change. Against internal photoemission, the conduction edges of insulators other than silica lay 0.5 eV too low on silicon, on average, and 0.5 eV too high on germanium. Barriers for holes were 0.7 eV too high on average, and Al₂O₃'s and HfO₂'s on silicon 0.9 to 2.3 eV too high. Nine of the alloy channels weren't compared, SiGe among them. The channel's gap, which the barrier for electrons subtracts, is unchecked, as are the density, the permittivity and the bonds.", "properties": {}}, "caveats": ["The potential feels no long-range field, and it sets where the ions near the interface end up, and so the interface's dipole. Melting eight pairs again in r²SCAN moved their mean barriers by up to 0.7 eV, and the standard errors leave that out.", "A stack has a gap if r²SCAN gives it over 0.3 eV at its one k-point. The others are averaged in, and the mean is unsound if they are the majority.", "By our own rule, a cell is partly crystallised if its cations' strongest Bragg peak is over half a perfect crystal's. Glassy ones have 0.15 to 0.4 of it, and some lie between.", "The hybrid's gaps of these glasses can miss those of real films by about 2 eV either way. Silica's is 9.9 eV against a measured 8.9 (Afanas'ev and Stesmans, 2000)."], "this_stack": {"electron_barrier_ev": 2.982, "hole_barrier_ev": 0.586, "r2scan_gap_at_one_k_point_ev": 0.041}, "mean_of_all_stacks": {"electron_barrier_ev": 3.211, "hole_barrier_ev": 0.356, "percent_with_a_gap": 80.0}, "partly_crystallised": false, "strongest_bragg_peak_of_the_cations": 0.232, "mean_atom_of_the_channel_faces": {"bonds_to_insulator_anions": 1.9, "bonds_to_insulator_cations": 0.05, "bonds_along_the_face": 0.0, "share_with_under_four_bonds": 0.1}, "largest_force_left_ev_angstrom": 0.156, "quench_ps": 13.8, "structure_from_learned_potential": {"lattice_angstrom": [[8.708, 4.354, 0.0], [-4.354, 8.708, 0.0], [0.0, 0.0, 30.994]], "sites_fractional": [["Si", 0.9938, 0.0114, 0.4292], ["Si", 0.3018, 0.1042, 0.4214], ["Si", 0.2106, 0.4051, 0.4195], ["Si", 0.4712, 0.493, 0.4171], ["Si", 0.4085, 0.8038, 0.4191], ["Si", 0.6973, 0.9039, 0.4246], ["Si", 0.6045, 0.203, 0.418], ["Si", 0.9023, 0.3086, 0.4234], ["Si", 0.774, 0.5805, 0.425], ["Si", 0.1235, 0.7156, 0.4231], ["C", 0.2523, 0.2507, 0.3847], ["C", 0.3508, 0.9545, 0.3862], ["C", 0.4463, 0.6531, 0.3837], ["C", 0.5468, 0.3482, 0.3833], ["C", 0.6514, 0.0485, 0.3857], ["C", 0.7535, 0.7487, 0.3909], ["C", 0.8488, 0.4513, 0.386], ["C", 0.9475, 0.152, 0.3887], ["C", 0.0505, 0.8597, 0.3901], ["C", 0.1497, 0.558, 0.3871], ["Si", 0.0979, 0.1997, 0.3524], ["Si", 0.1989, 0.9041, 0.352], ["Si", 0.2981, 0.602, 0.3501], ["Si", 0.399, 0.2983, 0.3497], ["Si", 0.501, 0.0011, 0.351], ["Si", 0.6024, 0.7, 0.352], ["Si", 0.6999, 0.4002, 0.3507], ["Si", 0.8018, 0.1002, 0.3519], ["Si", 0.9017, 0.8002, 0.354], ["Si", 0.9989, 0.5027, 0.3521], ["C", 0.15, 0.05, 0.3161], ["C", 0.45, 0.15, 0.3161], ["C", 0.35, 0.45, 0.3161], ["C", 0.65, 0.55, 0.3161], ["C", 0.55, 0.85, 0.3161], ["C", 0.85, 0.95, 0.3161], ["C", 0.75, 0.25, 0.3161], ["C", 0.05, 0.35, 0.3161], ["C", 0.95, 0.65, 0.3161], ["C", 0.25, 0.75, 0.3161], ["Si", 0.0, 0.0, 0.281], ["Si", 0.3, 0.1, 0.281], ["Si", 0.2, 0.4, 0.281], ["Si", 0.5, 0.5, 0.281], ["Si", 0.4, 0.8, 0.281], ["Si", 0.7, 0.9, 0.281], ["Si", 0.6, 0.2, 0.281], ["Si", 0.9, 0.3, 0.281], ["Si", 0.8, 0.6, 0.281], ["Si", 0.1, 0.7, 0.281], ["C", 0.25, 0.25, 0.2458], ["C", 0.35, 0.95, 0.2458], ["C", 0.45, 0.65, 0.2458], ["C", 0.55, 0.35, 0.2458], ["C", 0.65, 0.05, 0.2458], ["C", 0.75, 0.75, 0.2458], ["C", 0.85, 0.45, 0.2458], ["C", 0.95, 0.15, 0.2458], ["C", 0.05, 0.85, 0.2458], ["C", 0.15, 0.55, 0.2458], ["Si", 0.1, 0.2, 0.2107], ["Si", 0.2, 0.9, 0.2107], ["Si", 0.3, 0.6, 0.2107], ["Si", 0.4, 0.3, 0.2107], ["Si", 0.5, 1.0, 0.2107], ["Si", 0.6, 0.7, 0.2107], ["Si", 0.7, 0.4, 0.2107], ["Si", 0.8, 0.1, 0.2107], ["Si", 0.9, 0.8, 0.2107], ["Si", 1.0, 0.5, 0.2107], ["C", 0.15, 0.05, 0.1756], ["C", 0.45, 0.15, 0.1756], ["C", 0.35, 0.45, 0.1756], ["C", 0.65, 0.55, 0.1756], ["C", 0.55, 0.85, 0.1756], ["C", 0.85, 0.95, 0.1756], ["C", 0.75, 0.25, 0.1756], ["C", 0.05, 0.35, 0.1756], ["C", 0.95, 0.65, 0.1756], ["C", 0.25, 0.75, 0.1756], ["Si", 0.0, 0.0, 0.1405], ["Si", 0.3, 0.1, 0.1405], ["Si", 0.2, 0.4, 0.1405], ["Si", 0.5, 0.5, 0.1405], ["Si", 0.4, 0.8, 0.1405], ["Si", 0.7, 0.9, 0.1405], ["Si", 0.6, 0.2, 0.1405], ["Si", 0.9, 0.3, 0.1405], ["Si", 0.8, 0.6, 0.1405], ["Si", 0.1, 0.7, 0.1405], ["C", 0.25, 0.25, 0.1054], ["C", 0.35, 0.95, 0.1054], ["C", 0.45, 0.65, 0.1054], ["C", 0.55, 0.35, 0.1054], ["C", 0.65, 0.05, 0.1054], ["C", 0.75, 0.75, 0.1054], ["C", 0.85, 0.45, 0.1054], ["C", 0.95, 0.15, 0.1054], ["C", 0.05, 0.85, 0.1054], ["C", 0.15, 0.55, 0.1054], ["Si", 0.1049, 0.2021, 0.068], ["Si", 0.2021, 0.9015, 0.0698], ["Si", 0.2991, 0.598, 0.0716], ["Si", 0.3971, 0.2967, 0.069], ["Si", 0.5008, 0.9955, 0.0707], ["Si", 0.6022, 0.6943, 0.0712], ["Si", 0.7009, 0.3957, 0.0706], ["Si", 0.7995, 0.099, 0.0701], ["Si", 0.8987, 0.8009, 0.0708], ["Si", 0.9993, 0.5012, 0.0702], ["C", 0.1589, 0.0522, 0.0304], ["C", 0.4492, 0.142, 0.0342], ["C", 0.3457, 0.4536, 0.0341], ["C", 0.6515, 0.5421, 0.0355], ["C", 0.5527, 0.8419, 0.0367], ["C", 0.8496, 0.9492, 0.0346], ["C", 0.7499, 0.2476, 0.0337], ["C", 0.0503, 0.3555, 0.0324], ["C", 0.9475, 0.652, 0.0351], ["C", 0.248, 0.7447, 0.0364], ["Si", 0.9994, 0.0046, 0.0007], ["Si", 0.3256, 0.0659, 0.9926], ["Si", 0.1915, 0.4284, 0.9973], ["Si", 0.5021, 0.4911, 0.0006], ["Si", 0.4055, 0.7752, 0.0041], ["Si", 0.7006, 0.8924, 0.0006], ["Si", 0.5987, 0.1926, 0.0003], ["Si", 0.9, 0.2973, 0.9987], ["Si", 0.7997, 0.5956, 0.0008], ["Si", 0.0939, 0.7153, 0.0017], ["N", 0.819, 0.9706, 0.4617], ["Si", 0.6267, 0.6521, 0.6397], ["O", 0.8906, 0.767, 0.6963], ["Si", 0.7216, 0.2001, 0.8644], ["N", 0.6487, 0.5344, 0.9101], ["N", 0.854, 0.3128, 0.8873], ["Si", 0.7414, 0.9471, 0.6136], ["Si", 0.3161, 0.5357, 0.7743], ["N", 0.3912, 0.116, 0.939], ["Si", 0.8746, 0.1787, 0.6572], ["Si", 0.2315, 0.0354, 0.6064], ["N", 0.7382, 0.7377, 0.97], ["Si", 0.9473, 0.7501, 0.8615], ["Si", 0.0762, 0.5956, 0.5766], ["N", 0.1361, 0.5794, 0.9667], ["O", 0.3527, 0.079, 0.5734], ["O", 0.615, 0.3197, 0.8517], ["Si", 0.5377, 0.0108, 0.9271], ["Si", 0.1541, 0.1063, 0.6926], ["Si", 0.8427, 0.3895, 0.7506], ["N", 0.4553, 0.1609, 0.4474], ["O", 0.1646, 0.6716, 0.6971], ["O", 0.0006, 0.1831, 0.6942], ["Si", 0.9342, 0.2978, 0.8346], ["N", 0.8157, 0.9595, 0.7543], ["Si", 0.8165, 0.641, 0.7191], ["N", 0.1459, 0.558, 0.5204], ["N", 0.5699, 0.9831, 0.6154], ["O", 0.0285, 0.7054, 0.8169], ["Si", 0.6404, 0.8922, 0.8619], ["N", 0.2135, 0.1692, 0.6429], ["Si", 0.45, 0.9053, 0.6518], ["O", 0.3579, 0.9068, 0.9759], ["Si", 0.2161, 0.2984, 0.7751], ["N", 0.263, 0.1643, 0.7395], ["O", 0.2717, 0.7557, 0.4459], ["N", 0.1844, 0.4557, 0.7483], ["O", 0.5057, 0.3872, 0.6871], ["N", 0.5539, 0.8343, 0.9077], ["O", 0.2413, 0.3202, 0.9605], ["O", 0.7391, 0.2757, 0.6644], ["N", 0.6106, 0.5447, 0.4457], ["N", 0.5306, 0.3372, 0.9711], ["N", 0.0666, 0.3453, 0.4496], ["O", 0.7469, 0.257, 0.4432], ["Si", 0.393, 0.2921, 0.9373], ["Si", 0.1118, 0.3103, 0.6256], ["Si", 0.7594, 0.6944, 0.5538], ["N", 0.5713, 0.0828, 0.5253], ["Si", 0.4418, 0.0981, 0.7361], ["N", 0.5729, 0.1373, 0.7668], ["Si", 0.247, 0.4272, 0.5408], ["N", 0.8494, 0.4471, 0.9692], ["Si", 0.549, 0.4373, 0.5655], ["N", 0.2829, 0.2771, 0.5088], ["N", 0.5804, 0.8491, 0.8099], ["N", 0.456, 0.6071, 0.7498], ["N", 0.8141, 0.0186, 0.5675], ["N", 0.1707, 0.5259, 0.8714], ["O", 0.7057, 0.8232, 0.5247], ["N", 0.8227, 0.1563, 0.8223], ["Si", 0.5182, 0.1052, 0.579], ["Si", 0.5432, 0.4551, 0.8702], ["N", 0.3423, 0.387, 0.8049], ["N", 0.39, 0.3809, 0.8901], ["Si", 0.6, 0.6877, 0.9364], ["N", 0.6728, 0.6149, 0.6906], ["N", 0.8256, 0.006, 0.659], ["N", 0.9238, 0.6417, 0.5487], ["N", 0.1402, 0.4202, 0.5849], ["Si", 0.5657, 0.5076, 0.7193], ["O", 0.0454, 0.8579, 0.9763], ["Si", 0.2511, 0.3821, 0.8521], ["N", 0.9872, 0.1892, 0.5194], ["Si", 0.9084, 0.9299, 0.7035], ["N", 0.9563, 0.2293, 0.6118], ["N", 0.8721, 0.4356, 0.8057], ["O", 0.9509, 0.1496, 0.9752], ["Si", 0.1765, 0.6808, 0.8428], ["N", 0.7714, 0.6781, 0.7721], ["O", 0.5471, 0.8539, 0.4453], ["Si", 0.7545, 0.8383, 0.7903], ["N", 0.1048, 0.768, 0.889], ["O", 0.092, 0.0115, 0.5795], ["O", 0.3895, 0.4886, 0.5597], ["O", 0.7356, 0.7589, 0.608], ["N", 0.6746, 0.4358, 0.7549], ["Si", 0.4638, 0.2171, 0.4997], ["N", 0.4642, 0.6405, 0.9707], ["Si", 0.6701, 0.4817, 0.4937], ["Si", 0.4892, 0.6987, 0.7996], ["O", 0.4926, 0.7439, 0.6462], ["N", 0.5449, 0.2702, 0.5968], ["N", 0.4481, 0.981, 0.6994], ["O", 0.1154, 0.4132, 0.6663], ["O", 0.8405, 0.2277, 0.7445], ["N", 0.8066, 0.8378, 0.8477], ["N", 0.2825, 0.8941, 0.6346], ["N", 0.6121, 0.4997, 0.6164], ["Si", 0.1507, 0.7935, 0.6584], ["N", 0.629, 0.0609, 0.8813], ["N", 0.0869, 0.7031, 0.6173], ["O", 0.0098, 0.6985, 0.4601], ["N", 0.9261, 0.5045, 0.7183], ["N", 0.1526, 0.0709, 0.4532], ["N", 0.5767, 0.5734, 0.8299], ["Si", 0.7191, 0.529, 0.7993], ["N", 0.651, 0.5678, 0.5407], ["N", 0.086, 0.9382, 0.6919], ["N", 0.8394, 0.5153, 0.4745], ["N", 0.6415, 0.0376, 0.9719], ["N", 0.5655, 0.3538, 0.5115], ["N", 0.1159, 0.2807, 0.8264], ["Si", 0.1201, 0.2156, 0.488], ["Si", 0.6007, 0.3471, 0.6433], ["Si", 0.0979, 0.5197, 0.7046], ["O", 0.9207, 0.5974, 0.899], ["Si", 0.9651, 0.1185, 0.5671], ["N", 0.3137, 0.6824, 0.8105], ["Si", 0.8129, 0.4614, 0.915], ["Si", 0.7433, 0.1208, 0.7713], ["Si", 0.7295, 0.9891, 0.5172], ["Si", 0.9849, 0.5858, 0.4994], ["Si", 0.0977, 0.607, 0.9139]]}, "structure_after_r2scan": {"lattice_angstrom": [[8.708, 4.354, 0.0], [-4.354, 8.708, 0.0], [0.0, 0.0, 30.994]], "sites_fractional": [["Si", 0.9963, 0.0097, 0.4286], ["Si", 0.3032, 0.1034, 0.4212], ["Si", 0.2067, 0.4042, 0.4191], ["Si", 0.4762, 0.4946, 0.4169], ["Si", 0.4087, 0.8039, 0.4188], ["Si", 0.6973, 0.9035, 0.4245], ["Si", 0.6047, 0.2026, 0.4177], ["Si", 0.9017, 0.3063, 0.4226], ["Si", 0.7766, 0.581, 0.425], ["Si", 0.1242, 0.7158, 0.4225], ["C", 0.2528, 0.2505, 0.3849], ["C", 0.3516, 0.9542, 0.386], ["C", 0.4474, 0.6526, 0.3838], ["C", 0.5475, 0.3487, 0.3835], ["C", 0.652, 0.0482, 0.3858], ["C", 0.7545, 0.7483, 0.391], ["C", 0.8495, 0.4511, 0.3862], ["C", 0.9482, 0.1507, 0.3887], ["C", 0.0511, 0.859, 0.3898], ["C", 0.1495, 0.5577, 0.3871], ["Si", 0.0986, 0.1996, 0.3523], ["Si", 0.1996, 0.904, 0.352], ["Si", 0.2986, 0.6021, 0.3503], ["Si", 0.3995, 0.2985, 0.3499], ["Si", 0.5015, 0.0012, 0.351], ["Si", 0.6031, 0.6998, 0.352], ["Si", 0.7004, 0.4005, 0.3507], ["Si", 0.8017, 0.0998, 0.3519], ["Si", 0.902, 0.8001, 0.3539], ["Si", 0.9991, 0.5028, 0.352], ["C", 0.15, 0.05, 0.3161], ["C", 0.45, 0.15, 0.3161], ["C", 0.35, 0.45, 0.3161], ["C", 0.65, 0.55, 0.3161], ["C", 0.55, 0.85, 0.3161], ["C", 0.85, 0.95, 0.3161], ["C", 0.75, 0.25, 0.3161], ["C", 0.05, 0.35, 0.3161], ["C", 0.95, 0.65, 0.3161], ["C", 0.25, 0.75, 0.3161], ["Si", 0.0, 0.0, 0.281], ["Si", 0.3, 0.1, 0.281], ["Si", 0.2, 0.4, 0.281], ["Si", 0.5, 0.5, 0.281], ["Si", 0.4, 0.8, 0.281], ["Si", 0.7, 0.9, 0.281], ["Si", 0.6, 0.2, 0.281], ["Si", 0.9, 0.3, 0.281], ["Si", 0.8, 0.6, 0.281], ["Si", 0.1, 0.7, 0.281], ["C", 0.25, 0.25, 0.2458], ["C", 0.35, 0.95, 0.2458], ["C", 0.45, 0.65, 0.2458], ["C", 0.55, 0.35, 0.2458], ["C", 0.65, 0.05, 0.2458], ["C", 0.75, 0.75, 0.2458], ["C", 0.85, 0.45, 0.2458], ["C", 0.95, 0.15, 0.2458], ["C", 0.05, 0.85, 0.2458], ["C", 0.15, 0.55, 0.2458], ["Si", 0.1, 0.2, 0.2107], ["Si", 0.2, 0.9, 0.2107], ["Si", 0.3, 0.6, 0.2107], ["Si", 0.4, 0.3, 0.2107], ["Si", 0.5, 1.0, 0.2107], ["Si", 0.6, 0.7, 0.2107], ["Si", 0.7, 0.4, 0.2107], ["Si", 0.8, 0.1, 0.2107], ["Si", 0.9, 0.8, 0.2107], ["Si", 1.0, 0.5, 0.2107], ["C", 0.15, 0.05, 0.1756], ["C", 0.45, 0.15, 0.1756], ["C", 0.35, 0.45, 0.1756], ["C", 0.65, 0.55, 0.1756], ["C", 0.55, 0.85, 0.1756], ["C", 0.85, 0.95, 0.1756], ["C", 0.75, 0.25, 0.1756], ["C", 0.05, 0.35, 0.1756], ["C", 0.95, 0.65, 0.1756], ["C", 0.25, 0.75, 0.1756], ["Si", 0.0, 0.0, 0.1405], ["Si", 0.3, 0.1, 0.1405], ["Si", 0.2, 0.4, 0.1405], ["Si", 0.5, 0.5, 0.1405], ["Si", 0.4, 0.8, 0.1405], ["Si", 0.7, 0.9, 0.1405], ["Si", 0.6, 0.2, 0.1405], ["Si", 0.9, 0.3, 0.1405], ["Si", 0.8, 0.6, 0.1405], ["Si", 0.1, 0.7, 0.1405], ["C", 0.25, 0.25, 0.1054], ["C", 0.35, 0.95, 0.1054], ["C", 0.45, 0.65, 0.1054], ["C", 0.55, 0.35, 0.1054], ["C", 0.65, 0.05, 0.1054], ["C", 0.75, 0.75, 0.1054], ["C", 0.85, 0.45, 0.1054], ["C", 0.95, 0.15, 0.1054], ["C", 0.05, 0.85, 0.1054], ["C", 0.15, 0.55, 0.1054], ["Si", 0.1047, 0.202, 0.0681], ["Si", 0.2023, 0.9012, 0.0698], ["Si", 0.2989, 0.598, 0.0716], ["Si", 0.3971, 0.2969, 0.0691], ["Si", 0.5006, 0.9957, 0.0708], ["Si", 0.602, 0.6949, 0.0711], ["Si", 0.7008, 0.396, 0.0706], ["Si", 0.7994, 0.099, 0.0702], ["Si", 0.8989, 0.8006, 0.0708], ["Si", 0.9994, 0.501, 0.0703], ["C", 0.1589, 0.0522, 0.0307], ["C", 0.4489, 0.1424, 0.0346], ["C", 0.3453, 0.4533, 0.0344], ["C", 0.6514, 0.5423, 0.0358], ["C", 0.5523, 0.8426, 0.0368], ["C", 0.8499, 0.949, 0.035], ["C", 0.75, 0.2477, 0.0341], ["C", 0.0503, 0.3551, 0.0328], ["C", 0.9477, 0.6519, 0.0354], ["C", 0.2478, 0.7446, 0.0365], ["Si", 0.9994, 0.0041, 0.0011], ["Si", 0.325, 0.0672, 0.9933], ["Si", 0.1916, 0.4268, 0.9978], ["Si", 0.5015, 0.492, 0.0011], ["Si", 0.4049, 0.7764, 0.0043], ["Si", 0.7008, 0.8925, 0.001], ["Si", 0.5985, 0.1928, 0.0007], ["Si", 0.9, 0.297, 0.9992], ["Si", 0.7999, 0.5956, 0.0012], ["Si", 0.0938, 0.7143, 0.0019], ["N", 0.8181, 0.9693, 0.4623], ["Si", 0.6282, 0.6509, 0.6407], ["O", 0.8921, 0.7663, 0.6965], ["Si", 0.7221, 0.1989, 0.8654], ["N", 0.6489, 0.5343, 0.9111], ["N", 0.8534, 0.3124, 0.888], ["Si", 0.7439, 0.9463, 0.6138], ["Si", 0.3172, 0.5337, 0.7749], ["N", 0.3926, 0.1165, 0.9398], ["Si", 0.8753, 0.1789, 0.6579], ["Si", 0.2336, 0.037, 0.6071], ["N", 0.738, 0.7379, 0.9708], ["Si", 0.948, 0.7492, 0.8622], ["Si", 0.0787, 0.5932, 0.5764], ["N", 0.1357, 0.5774, 0.9672], ["O", 0.3555, 0.0778, 0.5743], ["O", 0.6128, 0.3165, 0.8536], ["Si", 0.5372, 0.0106, 0.9279], ["Si", 0.1548, 0.1059, 0.6933], ["Si", 0.8435, 0.3884, 0.7516], ["N", 0.4565, 0.1604, 0.4474], ["O", 0.1643, 0.6704, 0.6981], ["O", 0.0023, 0.1832, 0.6946], ["Si", 0.9343, 0.2965, 0.8355], ["N", 0.8168, 0.9583, 0.755], ["Si", 0.818, 0.6409, 0.7199], ["N", 0.1456, 0.5554, 0.5214], ["N", 0.5723, 0.9813, 0.6155], ["O", 0.0275, 0.7042, 0.8172], ["Si", 0.6409, 0.891, 0.8628], ["N", 0.2146, 0.1692, 0.6439], ["Si", 0.4544, 0.9055, 0.6516], ["O", 0.3568, 0.9082, 0.9763], ["Si", 0.2157, 0.2974, 0.7762], ["N", 0.2636, 0.1627, 0.7404], ["O", 0.272, 0.756, 0.4454], ["N", 0.1861, 0.4535, 0.7487], ["O", 0.5063, 0.3844, 0.6881], ["N", 0.5544, 0.8336, 0.9086], ["O", 0.2409, 0.3172, 0.9613], ["O", 0.7408, 0.2766, 0.6655], ["N", 0.6136, 0.5448, 0.4465], ["N", 0.53, 0.3377, 0.9719], ["N", 0.0653, 0.3422, 0.4497], ["O", 0.7472, 0.2571, 0.4431], ["Si", 0.3933, 0.2921, 0.9381], ["Si", 0.1117, 0.3091, 0.6267], ["Si", 0.7605, 0.6951, 0.5547], ["N", 0.5739, 0.0835, 0.5257], ["Si", 0.4388, 0.0979, 0.7372], ["N", 0.5747, 0.1331, 0.7663], ["Si", 0.2504, 0.4247, 0.5407], ["N", 0.8497, 0.4463, 0.9698], ["Si", 0.552, 0.4345, 0.5663], ["N", 0.2852, 0.2767, 0.5089], ["N", 0.5815, 0.8475, 0.8109], ["N", 0.4571, 0.6055, 0.7507], ["N", 0.8168, 0.0169, 0.5677], ["N", 0.171, 0.524, 0.8718], ["O", 0.7046, 0.822, 0.5257], ["N", 0.822, 0.1556, 0.8232], ["Si", 0.5209, 0.1049, 0.5793], ["Si", 0.5438, 0.4544, 0.8712], ["N", 0.3425, 0.385, 0.8057], ["N", 0.3897, 0.3821, 0.8912], ["Si", 0.6002, 0.6873, 0.9373], ["N", 0.6752, 0.6115, 0.6913], ["N", 0.8272, 0.0057, 0.6596], ["N", 0.9272, 0.6477, 0.5497], ["N", 0.1431, 0.4188, 0.5855], ["Si", 0.5669, 0.5053, 0.7199], ["O", 0.0449, 0.8574, 0.9768], ["Si", 0.2516, 0.3802, 0.8529], ["N", 0.993, 0.1888, 0.5206], ["Si", 0.9094, 0.9291, 0.7041], ["N", 0.9567, 0.2296, 0.6124], ["N", 0.8719, 0.434, 0.8068], ["O", 0.9506, 0.1488, 0.9759], ["Si", 0.1752, 0.6788, 0.843], ["N", 0.7713, 0.6775, 0.7727], ["O", 0.547, 0.853, 0.4451], ["Si", 0.7557, 0.8368, 0.7912], ["N", 0.1058, 0.7657, 0.8892], ["O", 0.093, 0.0109, 0.5812], ["O", 0.3918, 0.4853, 0.56], ["O", 0.7367, 0.7578, 0.6089], ["N", 0.6755, 0.4343, 0.7558], ["Si", 0.4656, 0.216, 0.4995], ["N", 0.4635, 0.6417, 0.9714], ["Si", 0.6743, 0.4818, 0.4941], ["Si", 0.4896, 0.6969, 0.8005], ["O", 0.4959, 0.7446, 0.6485], ["N", 0.5499, 0.269, 0.5974], ["N", 0.4461, 0.9838, 0.6991], ["O", 0.1152, 0.415, 0.6664], ["O", 0.8432, 0.2268, 0.7456], ["N", 0.8074, 0.8377, 0.8487], ["N", 0.2845, 0.8943, 0.6357], ["N", 0.6103, 0.4995, 0.6174], ["Si", 0.1542, 0.7931, 0.6602], ["N", 0.6304, 0.0592, 0.8824], ["N", 0.0989, 0.7003, 0.6178], ["O", 0.0141, 0.701, 0.4608], ["N", 0.927, 0.5037, 0.7194], ["N", 0.1538, 0.0703, 0.4533], ["N", 0.5777, 0.5719, 0.8308], ["Si", 0.72, 0.5286, 0.8], ["N", 0.6571, 0.5635, 0.542], ["N", 0.0879, 0.9373, 0.6928], ["N", 0.8423, 0.5185, 0.4752], ["N", 0.6415, 0.0376, 0.9725], ["N", 0.5681, 0.3531, 0.5121], ["N", 0.116, 0.2794, 0.8271], ["Si", 0.123, 0.2138, 0.4877], ["Si", 0.602, 0.3466, 0.6441], ["Si", 0.0978, 0.5179, 0.7057], ["O", 0.9199, 0.5976, 0.8997], ["Si", 0.9664, 0.1176, 0.5682], ["N", 0.3136, 0.68, 0.8111], ["Si", 0.8128, 0.4612, 0.9158], ["Si", 0.7464, 0.1191, 0.772], ["Si", 0.7322, 0.9872, 0.5169], ["Si", 0.9857, 0.5906, 0.4997], ["Si", 0.0986, 0.6056, 0.9144]]}, "definitions": "The barrier for holes is the channel's valence edge less the insulator's, and that for electrons is the insulator's conduction edge less the channel's. By our own rule, the glass's valence edge passes over one filled level for every 20 anions, which in oxides usually puts it 0.2 to 0.7 eV under the highest, and with nitrogen can put it further. Its conduction edge passes over up to as many empty levels that are spread over fewer than ten atoms.", "run_times": ["r²SCAN and HSE06 on the channel's crystal in our DFT code (8 atoms): 9 s on 16 vCPUs (AMD EPYC).", "melt, quench and vibrations of the glass with PET-MAD, 6 runs (129 atoms): 2,822 to 3,154 s each on 4 vCPUs (AMD EPYC).", "r²SCAN relaxation of the glass in our DFT code, 5 runs (129 atoms): 83 to 142 s each on 16 vCPUs (AMD EPYC, Intel Xeon).", "levels of the glass in our DFT code, once with HSE06 and twice with dielectric-dependent PBE0, 5 runs (129 atoms): 141 to 441 s each on 16 vCPUs (AMD EPYC, Intel Xeon).", "r²SCAN relaxation of the glass in our DFT code, with no result: 363 s on 16 vCPUs (Intel Xeon).", "melt and quench of the insulator on the channel with PET-MAD, 10 runs (254 atoms): 746 to 1,854 s each on 16 vCPUs (AMD EPYC, Intel Xeon).", "r²SCAN relaxation of the stack in our DFT code, 10 runs (254 atoms): 53 to 211 s each on 16 vCPUs (AMD EPYC, Intel Xeon)."]}